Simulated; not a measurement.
{"formula": "Ni4PdAu", "space_group": "F-43m", "property": "magnetic ground state among collinear orders", "method": {"name": "r²SCAN", "program": "dft", "known_error": "On metals of V to Ni other than oxides and halides in our tests, it told rightly whether a magnet has a net moment or is an antiferromagnet in 82 of 96, made strong magnets' net moments 14% too large on average, and gave moments to 13 of 22 that have no magnetic order. Its competing phases and elements may have used any of our builds. Put on one zero, their energies agreed within 0.13 meV per atom in nine of ten, but about one magnetic run in fifty ended in another state."}, "notes": ["The moments are spins alone, and a site's is that within a sphere whose radius is about 0.4 of its atom's shortest bond.", "The values with spin–orbit coupling rest on a further run, with no atom moved and the spins started along c. All the others leave it out.", "Moments that are too large can reverse the polarisation's sign, as they do in iron.", "In our tests r²SCAN made most magnetic metals' net moments too large, a few by over half. A weak moment can be several times too large, and even a large one may not be real."], "caution": "Some of these results are doubtful; see the notes after them.", "values": {"magnetic_order": "ferromagnetic", "kind_of_order_is_decided_in_this_method": true, "net_moment_μB_per_formula_unit": 2.52, "magnetisation_T": 0.39, "site_moments_μB": {"Ni": 0.65, "Pd": 0.1}, "spin_polarisation_at_fermi_level_percent": -68, "with_spin_orbit": {"sizes_of_spin_moments_μB": {"Ni": 0.6}, "net_spin_moment_μB_per_formula_unit": 2.32}, "without_it_on_the_same_k_points": {"sizes_of_spin_moments_μB": {"Ni": 0.61}, "net_spin_moment_μB_per_formula_unit": 2.33}, "list_of_orders": [{"order": "parallel spins", "energy_meV_per_magnetic_atom": 0}, {"order": "spins opposed in 1/4 of the Ni–Ni pairs at 2.36 Å", "energy_meV_per_magnetic_atom": 16.0}, {"order": "spins opposed in 1/3 of the Ni–Ni pairs at 2.36 Å", "energy_meV_per_magnetic_atom": 18.5}, {"order": "spins opposed in 1/3 of the Ni–Ni pairs at 2.36 Å (0.5 μB on Ni)", "energy_meV_per_magnetic_atom": 22}]}, "structure": {"cell": {"a": 6.675}, "sites": [["Ni", "16e", 0.6253, 0.6253, 0.6253], ["Pd", "4a", 0, 0, 0], ["Au", "4c", 0.25, 0.25, 0.25]], "relaxed_in": "r²SCAN", "starting_structure": "a calculated one from the Alexandria database"}, "ground_state": {"method": "r²SCAN", "program": "dft", "energy_above_hull_meV_per_atom": 126}, "notes_on_the_results": {"notes": ["By their coarse meshes of k-points, the list's energies can be several meV off.", "The polarisation is averaged over about 0.1 eV, and is negative since it favours the minority spin.", "This is the lowest state found from eight collinear starts. The list's distances and energies, per Ni, are from rougher runs with fewer k-points, on the structure relaxed from parallel spins. With the two compared states relaxed and with the full k-points, the best other state lies 11.3 meV per Ni higher. The list leaves out the state without moments, which lies at +36."]}}